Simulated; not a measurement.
{"formula": "CuAuAl2O4", "space_group": "P-6m2", "property": "infrared spectrum", "method": {"name": "r²SCAN, from the harmonic vibrations at Γ and the Born charges", "program": "dft", "known_error": "In our tests of r²SCAN on 200 measured infrared and Raman lines of 41 crystals, half of the frequencies were within 1.6% and nine in ten within 7%, soft ones worst, but no intensity was compared with a measurement."}, "notes": ["By symmetry, the optical modes are 3A1′ + 3E″, seen in Raman spectra alone; 4A2″, seen in infrared spectra alone; and 4E′, seen in both Raman and infrared spectra.", "Only a few kinds of bond are examined in naming a mode's motion, so it may also stretch others.", "The lines are at their harmonic, transverse frequencies. Stability away from Γ wasn't calculated. Intensities are areas, averaged over directions and for a mole of the formula as it's written. A relative one has the largest as 100, and is null where symmetry forbids the line. Brackets give the direction of the field that is absorbed. Only the main shares of the kinetic energy are given.", "The values leave out spin–orbit coupling.", "The remaining notes are on the crystal's structure and ground state.", "r²SCAN binds monovalent Cu in oxides too weakly against divalent Cu and the metal, by about 0.1 eV for each Cu atom in our test against measurement. So it makes Cu₂O unstable against CuO and Cu, though the real one is stable.", "r²SCAN puts Cu's and Ag's filled d levels too high, so such a compound's gap is typically 0.8 to 1.5 eV too narrow, and can close."], "values": {"infrared_active_lines": 8, "strongest_line_cm-1": 497, "its_intensity_km_per_mol": 3281, "total_intensity_km_per_mol": 5570, "highest_polar_longitudinal_frequency_cm-1": 851, "lines": [{"frequency_cm-1": 72, "symmetry": "E″", "relative_intensity": null, "raman_active": true, "kinetic_energy": "O 52%, Al 48%"}, {"frequency_cm-1": 78, "symmetry": "E′ (⊥ c)", "relative_intensity": 0, "raman_active": true, "kinetic_energy": "Au 45%, Cu 38%"}, {"frequency_cm-1": 146, "symmetry": "E′ (⊥ c)", "relative_intensity": 0, "raman_active": true, "kinetic_energy": "Cu 44%, Al 29%, O 23%"}, {"frequency_cm-1": 200, "symmetry": "A2″ (∥ c)", "relative_intensity": 0, "raman_active": false, "kinetic_energy": "Au 42%, Cu 41%"}, {"frequency_cm-1": 318, "symmetry": "A1′", "relative_intensity": null, "raman_active": true, "kinetic_energy": "Al 59%, O 41%"}, {"frequency_cm-1": 420, "symmetry": "A2″ (∥ c)", "relative_intensity": 0, "raman_active": false, "kinetic_energy": "Al 39%, Cu 35%, O 21%"}, {"frequency_cm-1": 420, "symmetry": "E″", "relative_intensity": null, "raman_active": true, "kinetic_energy": "O 99%", "motion": "stretches Al–O"}, {"frequency_cm-1": 435, "symmetry": "E′ (⊥ c)", "relative_intensity": 1, "raman_active": true, "kinetic_energy": "O 99%", "motion": "stretches Al–O"}, {"frequency_cm-1": 488, "symmetry": "E″", "relative_intensity": null, "raman_active": true, "kinetic_energy": "Al 52%, O 48%", "motion": "stretches Al–O"}, {"frequency_cm-1": 497, "symmetry": "E′ (⊥ c)", "relative_intensity": 100, "raman_active": true, "kinetic_energy": "O 52%, Al 48%", "motion": "stretches Al–O"}, {"frequency_cm-1": 657, "symmetry": "A2″ (∥ c)", "relative_intensity": 65, "raman_active": false, "kinetic_energy": "O 59%, Al 41%", "motion": "stretches Al–O"}, {"frequency_cm-1": 738, "symmetry": "A1′", "relative_intensity": null, "raman_active": true, "kinetic_energy": "O 96%"}, {"frequency_cm-1": 782, "symmetry": "A2″ (∥ c)", "relative_intensity": 2, "raman_active": false, "kinetic_energy": "O 93%", "motion": "stretches Cu–O and Al–O"}, {"frequency_cm-1": 830, "symmetry": "A1′", "relative_intensity": null, "raman_active": true, "kinetic_energy": "O 62%, Al 38%", "motion": "stretches Al–O"}]}, "structure": {"cell": {"a": 2.875, "c": 11.766}, "sites": [["Cu", "1a", 0, 0, 0], ["Au", "1d", "1/3", "2/3", 0.5], ["Al", "2i", "2/3", "1/3", 0.2394], ["O", "2g", 0, 0, 0.158], ["O", "2h", "1/3", "2/3", 0.3198]], "relaxed_in": "r²SCAN", "starting_structure": "a calculated one from the Open Quantum Materials Database"}, "ground_state": {"method": "r²SCAN", "program": "dft", "energy_above_hull_meV_per_atom": 77, "magnetic_order": "none"}, "notes_on_the_results": {"notes": ["The Born charges, as means over directions and each element's atoms, are 1.11 for Cu, 1.21 for Au, 3.12 for Al and −2.14 for O. A line's dipole needn't follow from the mean Born charges, since their principal values run from 0.81 to 1.72 for Cu and from 0.92 to 1.78 for Au."]}, "run_times": {"this_property": ["r²SCAN DFPT Γ-point phonons, permittivity and Born charges with their ground state (8 atoms, 300 k-points, further k-points of its own for the field's response): 49 s on 16 vCPUs (Intel Xeon)."]}}